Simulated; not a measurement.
{"formula": "Cu2Ti3P6TeO24", "space_group": "R3", "property": "effective masses", "method": {"name": "r²SCAN without spin–orbit coupling or phonons, as the bare bands' conductivity masses, averaged over each edge's carriers at 300 K", "program": "The DFT code and BoltzTraP2 26.3.1"}, "notes": ["A carrier's mass is the harmonic mean over directions.", "The distance to the next band is the least at one k-point, among the states within 0.1 eV of the edge.", "A density-of-states mass gives the effective density of states at 300 K, and can lie under the conductivity mass where a band isn't parabolic.", "Spin–orbit coupling on its heavy atoms can change the masses markedly.", "Values are capped at 50 mₑ. A heavier mass is only rough, and the interpolation's noise can make it far too light.", "Coordinates of k are in the reciprocal axes of the conventional cell.", "The remaining notes are on the crystal's structure and ground state.", "r²SCAN binds monovalent Cu in oxides too weakly against divalent Cu and the metal, by about 0.1 eV for each Cu atom in our test against measurement. So it makes Cu₂O unstable against CuO and Cu, though the real one is stable.", "r²SCAN puts Cu's and Ag's filled d levels too high, so such a compound's gap is typically 0.8 to 1.5 eV too narrow, and can close."], "caution": "Some of these results are doubtful; see the notes after them.", "values": {"electron_mass_mₑ": "over 50", "electron_masses_by_direction_mₑ": {"in the ab plane": "over 50", "along c": 47}, "electron_density_of_states_mass_mₑ": 21, "effective_density_of_conduction_states_at_300_K_per_cm3": 2.4e+21, "conduction_bottom_at": "Γ", "distance_to_the_next_conduction_band_eV": 0.01, "hole_mass_mₑ": 44, "hole_masses_by_direction_mₑ": {"in the ab plane": "over 50", "along c": 23}, "hole_density_of_states_mass_mₑ": 28, "effective_density_of_valence_states_at_300_K_per_cm3": 3.7e+21, "valence_top_at": "zone-boundary point k = (0.5, 0, 0.5)", "distance_to_the_next_valence_band_eV": 0.0}, "structure": {"cell": {"a": 8.662, "c": 21.148}, "sites": [["Cu", "3a", 0, 0, 0.0009], ["Cu", "3a", 0, 0, 0.4949], ["Ti", "3a", 0, 0, 0.1374], ["Ti", "3a", 0, 0, 0.3528], ["Ti", "3a", 0, 0, 0.6378], ["P", "9b", 0.0011, 0.2981, 0.7442], ["P", "9b", 0.0112, 0.72, 0.2465], ["Te", "3a", 0, 0, 0.8547], ["O", "9b", 0.0093, 0.816, 0.1858], ["O", "9b", 0.0032, 0.1871, 0.6882], ["O", "9b", 0.0287, 0.8332, 0.3038], ["O", "9b", -0.0029, 0.1765, 0.4097], ["O", "9b", 0.0363, 0.8297, 0.9221], ["O", "9b", 0.1331, 0.446, 0.4735], ["O", "9b", 0.1771, 0.4769, 0.7433], ["O", "9b", 0.1705, 0.6879, 0.2431]], "relaxed_in": "r²SCAN", "starting_structure": "a calculated one from the Materials Project"}, "ground_state": {"method": "r²SCAN", "program": "dft", "energy_above_hull_meV_per_atom": 62, "magnetic_order": "none"}, "notes_on_the_results": {"notes": ["Electrons, whose edge lies at Γ: 52 mₑ in the ab plane and 46.6 along c, with a harmonic mean of 50. Their density-of-states mass, with all bands and valleys, is 20.6 mₑ. At the edge's own wavevector, the next band lies 0.06 eV higher. Among the states within 0.1 eV of the edge, that vertical distance falls to about 0.01 eV.", "The valence band comes within 0.02 eV of its top at Γ too.", "Holes, whose edge lies at the zone-boundary point k = (0.5, 0, 0.5): 82 mₑ in the ab plane and 23.0 along c, with a harmonic mean of 44.3. Their band comes within 0.02 eV of that edge at Γ, where the gap counts as direct. Their density-of-states mass, with all bands and valleys, is 28.1 mₑ. At the edge's own wavevector, the next band lies 0.03 eV lower. Among the states within 0.1 eV of the edge, that vertical distance falls to zero.", "The gap of these bands, 0.68 eV, is well under HSE06's with spin–orbit coupling, 2.09, so their edges may be other states than the real ones, or have other shapes."], "on_the_method": {"known_error": "We have no test on bands as narrow as its electrons' and holes', whose masses depend strongly on the functional, and whose real carriers often hop as small polarons."}}, "run_times": {"this_property": ["r²SCAN single point with band energies, 5 runs (36 atoms, 4×4×4 k-mesh): from 14 s (bands at 1 k-point) to 1.9 min (bands at 320 k-points) on 16 vCPUs (AMD EPYC), summing to 5.3 min.", "BoltzTraP2, band interpolation and Boltzmann transport (36 atoms, 13 bands, 135 irreducible k-points): 6 s on 4 vCPUs (AMD EPYC).", "Together these used 85 vCPU-minutes."]}}